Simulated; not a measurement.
{"formula": "La2Ir3Sb4", "space_group": "Pnma", "property": "Bader charges", "method": {"name": "r²SCAN, with Bader's analysis of the density", "program": "our DFT code", "known_error": "In our tests on over 100 crystals, our DFT code's and VASP's mean charges of an element differed by 0.01 e in the median, and by about 0.3 e at most, in perchlorates, where our DFT code's match a calculation with all the electrons."}, "notes": ["Sites are numbered by element in the order of the structure's list, and are given only where an element's atoms differ by 0.05 e or more.", "A Bader charge is not an oxidation state: in a salt it's usually smaller, and in an alloy it also counts how the atoms share the space.", "Our own script averages the atoms' charges, and gives any maximum of the density on a bond between two like atoms of a non-metal or metalloid to those atoms.", "Electrons between the atoms, as in an electride, count as an atom's unless the density has a maximum there.", "The values leave out spin–orbit coupling."], "structure": {"cell": {"a": 16.373, "b": 4.622, "c": 11.043}, "sites": [["La", "4c", 0.005, 0.25, 0.2483], ["La", "4c", 0.2497, 0.25, 0.0868], ["Ir", "4c", 0.0565, 0.25, 0.9657], ["Ir", "4c", 0.0916, 0.25, 0.5562], ["Ir", "4c", 0.3193, 0.25, 0.7773], ["Sb", "4c", 0.1517, 0.25, 0.7746], ["Sb", "4c", 0.2066, 0.25, 0.3846], ["Sb", "4c", 0.3963, 0.25, 0.5624], ["Sb", "4c", 0.4319, 0.25, 0.9493]], "relaxed_in": "r²SCAN", "starting_structure": "a calculated one from the Materials Project"}, "values": {"mean_charges_e": {"La": 1.59, "Ir": -1.19, "Sb": 0.1}, "charges_of_unlike_sites_e": {"La1": 1.62, "La2": 1.57, "Ir1": -1.08, "Ir2": -1.26, "Ir3": -1.25, "Sb1": -0.06, "Sb2": 0.05, "Sb3": 0.12, "Sb4": 0.29}, "mean_basin_volumes_Å3": {"La": 21.9, "Ir": 23.8, "Sb": 23.5}}, "ground_state": {"method": "r²SCAN", "program": "our DFT code", "energy_above_hull_meV_per_atom": 0, "magnetic_order": "none"}, "run_times": {"this_property": ["Our DFT code, r²SCAN single point with Bader charges (36 atoms, 165 k-points): 79 s on 16 vCPUs (AMD EPYC)."]}}